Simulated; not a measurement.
{"formula": "Sc2Ge2O7", "space_group": "Fd-3m", "property": "phonon spectrum", "method": {"name": "harmonic phonons by finite displacements in r²SCAN", "program": "Our DFT code for the forces and phonopy 4.13 for the interpolation, with our own scripts for the force constants and sums", "known_error": "In our tests of r²SCAN, 11 of 136 crystals with a measured structure had an imaginary mode, and in 7 crystals whose lowest mode was at 20i to 73i cm⁻¹, VASP's lay within 9 cm⁻¹ of it."}, "notes": ["The force constants are from frozen waves at 3 distinct wavevectors, on a superlattice that is at least 13 Å across.", "The LO–TO splitting is from Born charges and ε∞ found by perturbation theory in our DFT code with r²SCAN.", "The zone's boundary is listed only where a wave doubles the cell.", "The dispersion's lines are in the reciprocal axes of the conventional cell, and run from Γ up to the wave that doubles the primitive cell. A point with * is interpolated, which is least sure for the lowest branches, and can make a real mode imaginary. At ζ = 0 the longitudinal modes have their shift for that direction.", "A negative frequency is an imaginary one.", "The remaining notes are on the crystal's structure and ground state.", "The gap in r²SCAN is typically 20 to 30% too narrow, by our tests."], "caution": "Some of these results are doubtful; see the notes after them.", "structure": {"origin_choice": 2, "cell": {"a": 9.607}, "sites": [["Sc", "16c", 0, 0, 0], ["Ge", "16d", 0.5, 0.5, 0.5], ["O", "8a", 0.125, 0.125, 0.125], ["O", "48f", 0.4181, 0.125, 0.125]], "relaxed_in": "r²SCAN", "starting_structure": "a calculated one from the Materials Project"}, "values": {"has_imaginary_modes": true, "most_imaginary_frequency_cm-1": -23, "most_imaginary_at": "Γ", "highest_frequency_cm-1": 871, "optical_frequencies_at_gamma_cm-1": [-23, -23, -23, 135, 135, 135, 160, 160, 221, 221, 221, 236, 236, 236, 253, 253, 261, 261, 261, 278, 278, 278, 335, 335, 335, 347, 356, 356, 356, 388, 388, 388, 388, 388, 421, 421, 421, 464, 464, 464, 481, 490, 490, 490, 504, 504, 570, 570, 590, 590, 590, 607, 607, 607, 694, 694, 694, 806, 806, 806, 841, 841, 841], "frequencies_at_zone_boundary_cm-1": {"L": [-22, 100, 100, 119, 119, 142, 142, 153, 153, 190, 204, 204, 209, 219, 219, 220, 223, 223, 263, 273, 273, 282, 282, 290, 297, 319, 321, 321, 339, 347, 362, 362, 385, 385, 397, 411, 411, 421, 448, 448, 451, 452, 452, 472, 472, 475, 488, 488, 566, 567, 593, 593, 607, 609, 629, 629, 635, 706, 706, 753, 767, 767, 805, 856, 856, 858], "X": [68, 68, 114, 114, 115, 115, 135, 135, 207, 207, 208, 208, 212, 212, 235, 235, 245, 245, 258, 258, 266, 266, 271, 271, 315, 315, 326, 326, 355, 355, 358, 358, 388, 388, 391, 391, 411, 411, 431, 431, 436, 436, 451, 451, 478, 478, 503, 503, 563, 563, 582, 582, 605, 605, 635, 635, 688, 688, 723, 723, 785, 785, 808, 808, 870, 870]}, "dispersion_cm-1": {"(ζ, 0, 0)": {"ζ = 0": [-23, -23, -23, 0, 0, 0, 135, 135, 160, 160, 177, 221, 221, 221, 236, 236, 244, 253, 253, 261, 261, 261, 278, 278, 312, 335, 335, 335, 347, 356, 356, 356, 388, 388, 388, 388, 406, 421, 421, 464, 464, 464, 479, 481, 490, 490, 504, 504, 570, 570, 590, 590, 590, 607, 607, 607, 611, 694, 694, 776, 806, 806, 806, 841, 841, 841], "ζ = 1/2*": [53, 53, 66, 78, 78, 142, 143, 143, 159, 181, 194, 194, 194, 231, 235, 235, 248, 251, 251, 255, 261, 273, 273, 296, 306, 315, 331, 340, 341, 341, 346, 373, 373, 392, 392, 412, 412, 414, 434, 436, 452, 452, 465, 483, 483, 487, 488, 493, 566, 566, 588, 588, 606, 606, 617, 624, 645, 691, 691, 784, 785, 793, 793, 831, 858, 858], "ζ = 1": [68, 68, 114, 114, 115, 115, 135, 135, 207, 207, 208, 208, 212, 212, 235, 235, 245, 245, 258, 258, 266, 266, 271, 271, 315, 315, 326, 326, 355, 355, 358, 358, 388, 388, 391, 391, 411, 411, 431, 431, 436, 436, 451, 451, 478, 478, 503, 503, 563, 563, 582, 582, 605, 605, 635, 635, 688, 688, 723, 723, 785, 785, 808, 808, 870, 870]}, "(ζ, ζ, 0)": {"ζ = 0": [-23, -23, -23, 0, 0, 0, 135, 135, 160, 160, 177, 221, 221, 221, 236, 236, 244, 253, 253, 261, 261, 261, 278, 278, 312, 335, 335, 335, 347, 356, 356, 356, 388, 388, 388, 388, 406, 421, 421, 464, 464, 464, 479, 481, 490, 490, 504, 504, 570, 570, 590, 590, 590, 607, 607, 607, 611, 694, 694, 776, 806, 806, 806, 841, 841, 841], "ζ = 1/2*": [44, 78, 105, 110, 118, 131, 150, 168, 168, 178, 184, 194, 199, 218, 219, 238, 239, 247, 248, 253, 269, 275, 289, 303, 309, 310, 321, 328, 339, 346, 347, 374, 385, 386, 394, 400, 414, 422, 435, 444, 444, 447, 456, 475, 480, 481, 490, 491, 566, 566, 585, 591, 603, 616, 629, 630, 635, 709, 710, 736, 773, 792, 796, 841, 858, 867], "ζ = 1": [68, 68, 114, 114, 115, 115, 135, 135, 207, 207, 208, 208, 212, 212, 235, 235, 245, 245, 258, 258, 266, 266, 271, 271, 315, 315, 326, 326, 355, 355, 358, 358, 388, 388, 391, 391, 411, 411, 431, 431, 436, 436, 451, 451, 478, 478, 503, 503, 563, 563, 582, 582, 605, 605, 635, 635, 688, 688, 723, 723, 785, 785, 808, 808, 870, 870]}, "(ζ, ζ, ζ)": {"ζ = 0": [-23, -23, -23, 0, 0, 0, 135, 135, 160, 160, 177, 221, 221, 221, 236, 236, 244, 253, 253, 261, 261, 261, 278, 278, 312, 335, 335, 335, 347, 356, 356, 356, 388, 388, 388, 388, 406, 421, 421, 464, 464, 464, 479, 481, 490, 490, 504, 504, 570, 570, 590, 590, 590, 607, 607, 607, 611, 694, 694, 776, 806, 806, 806, 841, 841, 841], "ζ = 1/4*": [-22, 67, 67, 78, 78, 127, 139, 139, 159, 159, 196, 203, 211, 211, 231, 231, 251, 251, 257, 257, 267, 278, 279, 279, 304, 329, 329, 330, 339, 352, 355, 355, 373, 373, 400, 415, 415, 433, 433, 449, 458, 458, 462, 476, 487, 487, 490, 490, 567, 568, 593, 593, 601, 608, 618, 618, 623, 699, 699, 764, 787, 787, 805, 850, 850, 850], "ζ = 1/2": [-22, 100, 100, 119, 119, 142, 142, 153, 153, 190, 204, 204, 209, 219, 219, 220, 223, 223, 263, 273, 273, 282, 282, 290, 297, 319, 321, 321, 339, 347, 362, 362, 385, 385, 397, 411, 411, 421, 448, 448, 451, 452, 452, 472, 472, 475, 488, 488, 566, 567, 593, 593, 607, 609, 629, 629, 635, 706, 706, 753, 767, 767, 805, 856, 856, 858]}}, "density_of_states": {"bin_width_cm-1": 50, "percent_of_modes": [1, 3, 6, 6, 10, 9, 9, 8, 10, 9, 0, 6, 7, 2, 3, 4, 3, 3], "percent_imaginary": 0.2}, "mean_frequency_cm-1": null, "zero_point_energy_meV_per_atom": null, "vibrational_entropy_J_per_K_mol_atoms": null, "isochoric_heat_capacity_J_per_K_mol_atoms": null}, "ground_state": {"method": "r²SCAN", "program": "our DFT code", "energy_above_hull_meV_per_atom": 0, "magnetic_order": "none"}, "notes_on_the_results": {"notes": ["There are imaginary modes at 2 of the 3 wavevectors that were calculated. The lowest calculated mode is 23i cm⁻¹ at Γ. It has 97% of its kinetic energy on Sc. Sc moves furthest. So the crystal would probably distort at 0 K, unless zero-point motion prevents it. Heat can make such a structure stable, which harmonic phonons can't show.", "The optical frequencies at Γ are without the shift of the longitudinal modes, which takes none above the highest.", "The sums over the modes don't count as values, since they need every mode to be real. With every imaginary mode, which is 0.2% of all, taken as a real one of the same size, the sums over the zone give a mean frequency of 406 cm⁻¹, a zero-point energy of 75.6 meV per atom, and at 298 K an entropy of 16.6 and a heat capacity of 17.9 J/(K·mol of atoms). The lowest gap in the spectrum runs from 504 to 563 cm⁻¹."]}, "run_times": {"this_property": ["Our DFT code, r²SCAN single point (22 atoms, 4×4×4 k-mesh): 11 s on 4 vCPUs (AMD EPYC).", "Our DFT code, r²SCAN single point, 19 runs: from 9 s (22 atoms, 4×4×4 k-mesh) to 27 s (44 atoms, 32 k-points) on 16 vCPUs (AMD EPYC), summing to 6.0 min.", "Our DFT code, r²SCAN DFPT permittivity and Born charges with their ground state (22 atoms, 4×4×4 k-mesh, further k-points of its own for the field's response): 45 s on 4 vCPUs (Intel Xeon Platinum 8259CL).", "phonopy, phonon spectrum and thermal properties from given force constants (22 atoms): 4 s on 4 vCPUs (AMD EPYC).", "phonopy, phonon density of states from given force constants (22 atoms): 3 s on 4 vCPUs (AMD EPYC).", "phonopy, phonon dispersion from given force constants (22 atoms): 2 s on 4 vCPUs (AMD EPYC).", "Together these used 1.7 vCPU-hours."]}}